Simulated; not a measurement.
{"formula": "C16H12N2O2", "space_group": "P-1", "property": "electric field gradients and quadrupole couplings", "method": {"name": "r²SCAN+rVV10", "program": "dft", "known_error": "In our tests on 74 crystals, 83 quadrupole couplings of various elements lay typically 10% from the measured ones, and within 25% four times in five, though small ones can be far off."}, "notes": ["The gradients are for atoms at rest. Vzz is the tensor's principal value of largest size. A coupling is the size of eQVzz/h, for the isotope's tabulated quadrupole moment Q (Stone, IAEA, INDC(NDS)-0833, 2021). A site's number counts its element's sites in the structure's order.", "Our tests had no ²H, and no ¹⁴N in a molecule. Where water or a CH₃, NH₃ or NH₄ group turns, a measured coupling is an average, and can be far smaller.", "The remaining notes are on the crystal's structure and ground state.", "In a crystal of molecules, the gap in r²SCAN+rVV10 was typically 35 to 45% narrower than by G₀W₀ in our tests."], "values": {"sites": {"C1": {"Vzz_1e21_V_per_m2": -3.23, "asymmetry": 0.32}, "C2": {"Vzz_1e21_V_per_m2": -2.94, "asymmetry": 0.34}, "C3": {"Vzz_1e21_V_per_m2": 1.98, "asymmetry": 0.1}, "C4": {"Vzz_1e21_V_per_m2": 2.96, "asymmetry": 0.24}, "C5": {"Vzz_1e21_V_per_m2": 3.87, "asymmetry": 0.16}, "C6": {"Vzz_1e21_V_per_m2": 2.78, "asymmetry": 0.14}, "C7": {"Vzz_1e21_V_per_m2": -3.07, "asymmetry": 0.63}, "C8": {"Vzz_1e21_V_per_m2": 2.21, "asymmetry": 0.61}, "H1": {"Vzz_1e21_V_per_m2": 2.95, "asymmetry": 0.08, "isotope": "2H", "quadrupole_coupling_size_MHz": 0.204, "highest_NQR_line_MHz": 0.157}, "H2": {"Vzz_1e21_V_per_m2": 2.87, "asymmetry": 0.1, "isotope": "2H", "quadrupole_coupling_size_MHz": 0.199, "highest_NQR_line_MHz": 0.154}, "H3": {"Vzz_1e21_V_per_m2": 2.85, "asymmetry": 0.04, "isotope": "2H", "quadrupole_coupling_size_MHz": 0.197, "highest_NQR_line_MHz": 0.15}, "H4": {"Vzz_1e21_V_per_m2": 2.68, "asymmetry": 0.07, "isotope": "2H", "quadrupole_coupling_size_MHz": 0.185, "highest_NQR_line_MHz": 0.142}, "H5": {"Vzz_1e21_V_per_m2": 2.9, "asymmetry": 0.06, "isotope": "2H", "quadrupole_coupling_size_MHz": 0.2, "highest_NQR_line_MHz": 0.153}, "H6": {"Vzz_1e21_V_per_m2": 2.68, "asymmetry": 0.08, "isotope": "2H", "quadrupole_coupling_size_MHz": 0.185, "highest_NQR_line_MHz": 0.143}, "O": {"Vzz_1e21_V_per_m2": -13.8, "asymmetry": 0.49, "isotope": "17O", "quadrupole_coupling_size_MHz": 8.56, "highest_NQR_line_MHz": 2.46}, "N": {"Vzz_1e21_V_per_m2": -5.75, "asymmetry": 0.18, "Vzz_axis": "at 88° to its shortest bond (to C)", "isotope": "14N", "quadrupole_coupling_size_MHz": 2.84, "highest_NQR_line_MHz": 2.26}}}, "structure": {"cell": {"a": 5.742, "b": 6.592, "c": 8.651, "alpha": 77.88, "beta": 71.02, "gamma": 66.77}, "sites": [["C", "2i", 0.0016, 0.454, 0.209], ["C", "2i", 0.0577, 0.8052, 0.1015], ["C", "2i", 0.0547, 0.2561, 0.302], ["C", "2i", 0.2037, 0.0631, 0.8894], ["C", "2i", 0.2263, 0.2077, 0.4008], ["C", "2i", 0.2613, 0.8677, 0.9916], ["C", "2i", 0.2818, 0.5663, 0.307], ["C", "2i", 0.3347, 0.357, 0.404], ["H", "2i", 0.0328, 0.86, 0.7022], ["H", "2i", 0.1329, 0.4941, 0.8666], ["H", "2i", 0.27, 0.0499, 0.4752], ["H", "2i", 0.3614, 0.1132, 0.8036], ["H", "2i", 0.4645, 0.765, 0.9851], ["H", "2i", 0.4591, 0.3281, 0.4836], ["O", "2i", 0.3655, 0.7125, 0.3079], ["N", "2i", 0.1164, 0.602, 0.2055]], "relaxed_in": "r²SCAN+rVV10", "starting_structure": "a measured one from the Crystallography Open Database"}, "ground_state": {"method": "r²SCAN+rVV10", "program": "dft", "energy_above_hull_meV_per_atom": 214, "magnetic_order": "none"}, "notes_on_the_results": {"notes": ["By Löwdin's projections, N's p orbital along the axis of Vzz holds 1.49 electrons, and the two across it 1.20 each on average. These counts move charge from anions to cations, so they compare only between sites with like neighbours, and to about 0.03 electron. In our tests such counts followed large changes of a gradient, but not always those of about 10%.", "The remaining notes are on the crystal's structure and ground state.", "Its volume ends 7% smaller than in the measured structure from which it began. The calculation leaves out thermal and zero-point expansion."]}, "run_times": {"this_property": ["r²SCAN+rVV10 single point with electric field gradients (32 atoms, 168 k-points): 10 s on 16 vCPUs (AMD EPYC).", "r²SCAN+rVV10 single point (32 atoms, 168 k-points): 10 s on 16 vCPUs (AMD EPYC).", "Together these used 5.3 vCPU-minutes."]}}